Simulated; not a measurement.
{"formula": "VRhIrPt", "space_group": "Pmmm", "property": "magnetic moments under pressure", "method": {"name": "r²SCAN, from cells of slightly less and more volume with the shape and atoms relaxed, at 0 K", "program": "dft", "known_error": "In our tests of r²SCAN on three strongly magnetic metals, the net moment's fall with pressure was within 12% of the measured one in two of them, but three times too small in YFe₂, and in 29 crystals whose d ln m/d ln V was 1 or more, another meta-GGA found no magnetic order in half, and typically differed by a factor of two in the rest."}, "notes": ["The values leave out spin–orbit coupling.", "The remaining notes are on the crystal's structure and ground state.", "r²SCAN can give a metal moments that are too large, or that the real one lacks, and can choose the wrong order."], "caution": "The crystal's structure or ground state is in some doubt; see the notes after the results.", "values": {"log_moment_slope_with_log_volume": 3.72, "hydrostatic_bulk_modulus_GPa": 289}, "structure": {"cell": {"a": 3.77, "b": 3.82, "c": 3.881}, "sites": [["V", "1a", 0, 0, 0], ["Rh", "1d", 0.5, 0, 0.5], ["Ir", "1f", 0.5, 0.5, 0], ["Pt", "1g", 0, 0.5, 0.5]], "relaxed_in": "r²SCAN", "starting_structure": "a calculated one from the Alexandria database"}, "ground_state": {"method": "r²SCAN", "program": "dft", "energy_above_hull_meV_per_atom": 24, "magnetic_order": "ferromagnetic", "kind_of_order_is_decided_in_this_method": false}, "notes_on_the_results": {"notes": ["With 2% less and more volume (steps of 0.02 in ln V), and the shape and atoms relaxed, in the same magnetic order, the pressure changes by +6.07 and −5.47 GPa, which is a bulk modulus of 289 GPa. Each 1% of volume changes a by 0.32%, b by 0.35% and c by 0.33%.", "The integral of the spin density's size, which is 0.37 μB per atom, changes by −7.13% when squeezed and by +7.76% when stretched, so d ln m/d ln V is 3.72. The net moment changes by −0.013 and +0.012 μB per formula unit.", "The remaining notes are on the crystal's structure and ground state.", "The magnetic order is undecided, since the lowest states are too close to rank with confidence."]}, "run_times": {"this_property": ["r²SCAN relaxation in a fixed cell, 6 runs (4 atoms, 3,718 k-points, spin-polarised, 1 step): 28 to 36 s each on 16 vCPUs (Intel Xeon), summing to 3.2 min."]}}